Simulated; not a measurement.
{"formula": "KNaMgCl4", "space_group": "P2_1/m", "property": "effective masses", "method": {"name": "r²SCAN+rVV10 without spin–orbit coupling or phonons, as the bare bands' conductivity masses, averaged over each edge's carriers at 300 K", "program": "The DFT code and BoltzTraP2 26.3.1", "known_error": "In our tests against HSE06 with spin–orbit coupling, r²SCAN's mean masses were 8% off for the electrons of 12 semiconductors and 13% off for the holes of nine, which were mostly too light."}, "notes": ["A carrier's mass is the harmonic mean over directions.", "The distance to the next band is the least at one k-point, among the states within 0.1 eV of the edge.", "Values are capped at 50 mₑ. A heavier mass is only rough, and the interpolation's noise can make it far too light.", "The remaining notes are on the crystal's structure and ground state.", "The gap of a halide in r²SCAN+rVV10 is typically 25 to 35% too narrow, by our tests."], "values": {"electron_mass_mₑ": 0.44, "electron_masses_by_direction_mₑ": {"at 3° from c": 0.43, "at 3° from the normal to the bc plane": 0.44, "along b": 0.45}, "electron_density_of_states_mass_mₑ": 0.43, "effective_density_of_conduction_states_at_300_K_per_cm3": 7.1e+18, "conduction_bottom_at": "Γ", "distance_to_the_next_conduction_band_eV": 1.6, "hole_mass_mₑ": 2.4, "hole_masses_by_direction_mₑ": {"along b": 0.8, "at 17° from [101]": "over 50", "at 6° from [10−1]": "over 50"}, "hole_density_of_states_mass_mₑ": 6.8, "effective_density_of_valence_states_at_300_K_per_cm3": 4.4e+20, "valence_top_at": "Γ", "distance_to_the_next_valence_band_eV": 0.02}, "structure": {"cell": {"a": 6.804, "b": 6.919, "c": 8.257, "beta": 106.84}, "sites": [["K", "2e", 0.2395, 0.25, 0.052], ["Na", "2e", 0.214, 0.25, 0.5551], ["Mg", "2e", 0.7546, 0.25, 0.6725], ["Cl", "2e", 0.5323, 0.25, 0.4034], ["Cl", "2e", 0.5636, 0.25, 0.8625], ["Cl", "4f", 0.0059, 0.4985, 0.2746]], "relaxed_in": "r²SCAN+rVV10", "starting_structure": "a calculated one from the Alexandria database"}, "ground_state": {"method": "r²SCAN+rVV10", "program": "dft", "energy_above_hull_meV_per_atom": 81, "magnetic_order": "none"}, "notes_on_the_results": {"notes": ["Holes, whose edge lies at Γ: 0.80 mₑ along b, 61 at 17° from [101] and 150 at 6° from [10−1], with a harmonic mean of 2.35. Their density-of-states mass, with all bands and valleys, is 6.77 mₑ. At the edge's own wavevector, the next band lies 0.07 eV lower. Among the states within 0.1 eV of the edge, that vertical distance falls to about 0.02 eV."]}, "run_times": {"this_property": ["r²SCAN+rVV10 single point with band energies, 5 runs (14 atoms, 24 k-points): from 7 s (bands at 48 k-points) to 42 s (bands at 320 k-points) on 16 vCPUs (Intel Xeon), summing to 1.9 min.", "BoltzTraP2, band interpolation and Boltzmann transport (14 atoms, 9 bands, 480 irreducible k-points): 7 s on 4 vCPUs (AMD EPYC).", "Together these used 30 vCPU-minutes."]}}